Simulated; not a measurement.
{"formula": "MnGa", "space_group": "P4/mmm", "property": "lattice thermal conductivity", "of": {"temperature_K": 600}, "method": {"name": "the phonons' Boltzmann equation with three-phonon, four-phonon and isotope scattering but none by electrons or spins, and wave-like tunnelling between branches, on forces from r²SCAN", "program": "The DFT code, phono3py 4.13 and FourPhonon 1.3, with our own scripts for the force constants", "known_error": "In our test on six metals, against the lattice's part in published calculations that have the electrons' scattering, three came within 15% and three were about 2 to 4 times too high, and four carbides and nitrides that we checked for their high values were 4 to 9 times too high."}, "notes": ["The conductivity is a mean over directions, for the perfect lattice as it is at 0 K, whether or not that survives to this temperature.", "The force constants were fitted to the forces in 78 randomly displaced supercells, without the long-range forces of Born charges, which need a gap.", "The forces are those of its antiferromagnetic order at 0 K. Heat that the spins carry is left out, and so is their scattering of phonons.", "In r²SCAN the crystal has no gap, or one of under 0.1 eV. Heat that electrons carry, which is most of a good metal's, is left out, and so is their scattering of phonons. In our test, InAs, InSb and black phosphorus, whose calculated gaps are under 0.1 eV, came within 13% of their measured conductivities. Cu, TiC and θ-TaN came within 15% of the lattice's part in published calculations that have that scattering, but W was 4 times as high. Al was about 2 to 3.5 times as high as published even without it.", "The strongest bonds set the cubic forces' share, which says little of a loosely held atom.", "The carriers' medians are weighted by the heat that each mode carries, and that of the free path needn't be the product of the other two. These medians follow whichever modes still carry the heat, so more scattering can raise them.", "Branches are counted from the lowest at each wavevector.", "The phonons' mesh has 10,051 wavevectors, and a listed mode's share of the heat is that of all its equivalent wavevectors together. The modes nearest Γ also stand for the longer waves that the mesh misses, so their shares, and those of the lowest frequencies, depend on the mesh. The four-phonon rates are sampled at random, so the lifetime and share of a mode that is scattered mostly that way can be far off.", "Tunnelling between branches is in the conductivity, and is left out of the shares of the heat and of the medians. Tunnelling isn't calculated again for any figure in grains, with one isotope or without four-phonon scattering.", "The grains' walls are taken to scatter every phonon.", "The heat capacity and the diffusivity too are the vibrations' alone.", "The supercells' electrons are smeared by 0.2 eV, which weakens any anomaly that comes from the Fermi surface.", "Wavevectors q are in the reciprocal axes of the conventional cell.", "The remaining notes are on the crystal's structure and ground state.", "r²SCAN can give a metal moments that are too large, or that the real one lacks, and can choose the wrong order.", "r²SCAN's large moments on Mn made several metals' volumes over 5% too large in our tests."], "caution": "The crystal's structure or ground state is in some doubt; see the notes after the results.", "structure": {"cell": {"a": 2.78, "c": 3.654}, "sites": [["Mn", "1a", 0, 0, 0], ["Ga", "1d", 0.5, 0.5, 0.5]], "relaxed_in": "r²SCAN", "starting_structure": "a calculated one from the Materials Project"}, "values": {"conductivity_W_per_m_K": 6.4, "conductivity_by_axis_W_per_m_K": {"a": 6.6, "b": 6.6, "c": 6.2}, "isotopically_pure_conductivity_W_per_m_K": 6.5, "conductivity_in_100_nm_grains_W_per_m_K": 5.7, "lattice_thermal_diffusivity_mm2_per_s": 2.2, "isochoric_heat_capacity_MJ_per_m3_K": 2.89, "heat_carriers": {"median_free_path_nm": 5.4, "median_speed_km_per_s": 2.4, "median_lifetime_ps": 2.2, "percent_of_heat_capacity_that_carries_half_the_heat": 10}, "frequency_below_which_heat_is_carried_cm-1": {"50%": 128, "90%": 192}, "percent_of_heat_by_frequency_cm-1": {"0 to 25": 5, "25 to 50": 10, "50 to 75": 9, "75 to 100": 9, "100 to 125": 15, "125 to 150": 20, "150 to 175": 14, "175 to 200": 11, "200 to 225": 5, "over 225": 2}, "percent_of_heat_by_branch": {"1": 27, "2": 20, "3": 28, "4": 15, "5": 9, "6": 2}, "modes_that_carry_the_most_heat": [{"branch": 3, "at": "q = (1/23, 0, 0)", "equivalent_wavevectors": 4, "frequency_cm-1": 26, "speed_km_per_s": 5.0, "lifetime_ps": 34, "percent_of_heat": 1.6}, {"branch": 3, "at": "q = (0, 0, 1/19)", "equivalent_wavevectors": 2, "frequency_cm-1": 20, "speed_km_per_s": 4.2, "lifetime_ps": 77, "percent_of_heat": 1.2}, {"branch": 1, "at": "q = (1/23, 0, 1/19)", "equivalent_wavevectors": 8, "frequency_cm-1": 18, "speed_km_per_s": 2.6, "lifetime_ps": 42, "percent_of_heat": 0.9}, {"branch": 3, "at": "q = (1/23, 0, 1/19)", "equivalent_wavevectors": 8, "frequency_cm-1": 37, "speed_km_per_s": 5.2, "lifetime_ps": 11, "percent_of_heat": 0.9}, {"branch": 1, "at": "q = (1/23, 0, 0)", "equivalent_wavevectors": 4, "frequency_cm-1": 16, "speed_km_per_s": 3.0, "lifetime_ps": 51, "percent_of_heat": 0.9}, {"branch": 3, "at": "q = (1/23, 1/23, 0)", "equivalent_wavevectors": 4, "frequency_cm-1": 36, "speed_km_per_s": 4.8, "lifetime_ps": 23, "percent_of_heat": 0.9}, {"branch": 1, "at": "q = (1/23, 1/23, 1/19)", "equivalent_wavevectors": 8, "frequency_cm-1": 23, "speed_km_per_s": 3.0, "lifetime_ps": 23, "percent_of_heat": 0.6}, {"branch": 2, "at": "q = (1/23, 0, 1/19)", "equivalent_wavevectors": 8, "frequency_cm-1": 23, "speed_km_per_s": 3.2, "lifetime_ps": 17, "percent_of_heat": 0.6}], "heat_capacity_weighted_anharmonic_linewidth_percent_of_frequency": 2.3, "cubic_forces_at_classical_thermal_displacements_percent_of_harmonic": 25, "four_phonon_percent_of_heat_carrying_phonons_scattering": 26, "tunnelling_percent_of_conductivity": 2}, "ground_state": {"method": "r²SCAN", "program": "dft", "energy_above_hull_meV_per_atom": 0, "magnetic_order": "antiferromagnetic"}, "notes_on_the_results": {"notes": ["The conductivity would be 65% higher without four-phonon scattering, and 9% lower in the relaxation-time approximation. The rise without four-phonon scattering is more than those collisions' share suggests, partly since it rests on modes with little other scattering, which are sampled coarsely.", "Our own correction for the longest sound waves, which phono3py's mesh samples poorly, gives 4% of the conductivity.", "A separate calculation of its harmonic spectrum, by frozen waves, found no imaginary mode at its own wavevectors.", "The remaining notes are on the crystal's structure and ground state.", "Against the structure on which the magnetic orders were first compared, the lowest one's relaxation strains the crystal by up to 3.6%."]}, "run_times": {"this_property": ["Drawing of randomly displaced supercells: 1 s on 4 vCPUs (Intel Xeon).", "r²SCAN single point, 82 runs (spin-polarised): from 23 s (16 atoms, 80 k-points) to 8.8 min (32 atoms, 120 k-points) on 16 vCPUs, summing to 2.5 h.", "phono3py and FourPhonon, phonon Boltzmann transport with three-phonon scattering and randomly sampled four-phonon processes, after a fit of force constants to given forces (2 atoms, 10,051 three-phonon q-points): 4.2 min on 16 vCPUs (Intel Xeon).", "Together these used 41 vCPU-hours."]}}